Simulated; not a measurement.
{"formula": "Ca6Zn2O", "space_group": "P2_1/c", "property": "magnetic moments under pressure", "method": {"name": "r²SCAN, from cells of slightly less and more volume with the shape and atoms relaxed, at 0 K", "program": "dft", "known_error": "In our tests of r²SCAN on three strongly magnetic metals, the net moment's fall with pressure was within 12% of the measured one in two of them, but three times too small in YFe₂, and in 29 crystals whose d ln m/d ln V was 1 or more, another meta-GGA found no magnetic order in half, and typically differed by a factor of two in the rest."}, "caution": "Some of these results are doubtful; see the notes after them.", "values": {"log_moment_slope_with_log_volume": null, "hydrostatic_bulk_modulus_GPa": null}, "structure": {"cell": {"a": 6.774, "b": 7.314, "c": 11.9, "beta": 123.17}, "sites": [["Ca", "4e", 0.1353, 0.0215, 0.2359], ["Ca", "4e", 0.2205, 0.7083, 0.0482], ["Ca", "4e", 0.3437, 0.1794, 0.0474], ["Zn", "4e", 0.2834, 0.0843, 0.7505], ["O", "2a", 0, 0, 0]], "relaxed_in": "r²SCAN", "starting_structure": "a calculated one from the Alexandria database"}, "ground_state": {"method": "r²SCAN", "program": "dft", "energy_above_hull_meV_per_atom": 64, "magnetic_order": "ferromagnetic", "kind_of_order_is_decided_in_this_method": false}, "notes_on_the_results": {"notes": ["Under pressure the cell's shape doesn't follow smoothly, so the numbers that follow may be far off, and don't count as results. With 2% less and more volume (steps of 0.02 in ln V), and the shape and atoms relaxed, in the same magnetic order, the pressure changes by +0.45 and −0.55 GPa, which is a bulk modulus of 24.9 GPa. Each 1% of volume changes a by 0.05%, b by 0.68% and c by 0.11%, and the angles too. The integral of the spin density's size, which is 0.15 μB per atom, changes by −18.35% when squeezed and by +5.23% when stretched. Those make no single slope, as where the spin state changes. The squeezed side alone gives a d ln m/d ln V of 9.17 and the stretched side 2.62, and neither counts as a result.", "The remaining notes are on the crystal's structure and ground state.", "The magnetic order is undecided, since no order with opposed spins was tried. DFT often gives a metal weak moments that the real one lacks, so this one's may not be real."]}, "run_times": {"this_property": ["r²SCAN relaxation in a fixed cell, 10 runs (18 atoms, 200 k-points, spin-polarised): from 2.1 min (2 steps) to 4.8 min (4 steps) on 16 vCPUs (AMD EPYC), summing to 36 min."]}}